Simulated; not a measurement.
{"formula": "Sr2GaGeSe5", "space_group": "Cmc2_1", "property": "magnetic ground state among collinear orders", "method": {"name": "r²SCAN+rVV10", "program": "dft", "known_error": "On metals with no moment on V to Ni or in an f shell in our tests, it told rightly whether a magnet has a net moment or is an antiferromagnet in 4 of 7, gave moments to 7 of 18 that have no magnetic order, and made weak magnets' moments several times too large. Its competing phases and elements may have used any of our builds. Put on one zero, their energies agreed within 0.13 meV per atom in nine of ten, but about one magnetic run in fifty ended in another state."}, "notes": ["The moments are spins alone, and a site's is that within a sphere whose radius is about 0.4 of its atom's shortest bond.", "A label such as Se2 counts that element's sites, in the structure's order."], "caution": "Some of these results are doubtful; see the notes after them.", "structure": {"cell": {"a": 3.999, "b": 18.629, "c": 12.335}, "sites": [["Sr", "4a", 0, 0.1113, 0], ["Sr", "4a", 0, 0.1235, 0.3791], ["Ga", "4a", 0, 0.4339, 0.2341], ["Ge", "4a", 0, 0.2251, 0.6567], ["Se", "4a", 0, 0.0453, 0.6253], ["Se", "4a", 0, 0.2786, 0.0136], ["Se", "4a", 0, 0.3106, 0.305], ["Se", "4a", 0, 0.3546, 0.6861], ["Se", "4a", 0, 0.4978, 0.4001]], "relaxed_in": "r²SCAN+rVV10", "starting_structure": "a calculated one from the Alexandria database"}, "values": {"magnetic_order": "ferromagnetic", "kind_of_order_is_decided_in_this_method": false, "net_moment_μB_per_formula_unit": 0.28, "magnetisation_T": 0.014, "site_moments_μB": {"Ge": 0.04, "Se2": 0.06, "Se3": 0.04}, "spin_polarisation_at_fermi_level_percent": -8, "list_of_orders": [{"order": "parallel spins", "energy_meV_per_magnetic_atom": 0}, {"order": "no moments", "energy_meV_per_magnetic_atom": 1.6}]}, "ground_state": {"method": "r²SCAN+rVV10", "program": "dft", "energy_above_hull_meV_per_atom": 79}, "notes_on_the_results": {"notes": ["By their coarse meshes of k-points, the list's energies can be several meV off.", "The polarisation is averaged over about 0.1 eV, and is negative since it favours the minority spin.", "The magnetic order is undecided, since the lowest states are too close to rank with confidence. The values are for one of them. DFT often gives a metal weak moments that the real one lacks, so this one's may not be real.", "No state is clearly lower than this one, of those found from five collinear starts. The list's distances and energies, per magnetic atom, are from rougher runs with fewer k-points, on the structure relaxed from parallel spins. With the full k-points, and relaxed only where that promised a gain, the best other state lies 0.6 meV per magnetic atom higher. One rougher run, whose opposed spins are slight within the atomic spheres, ended 0.3 meV per magnetic atom below parallel spins, and isn't counted among the other states. The atoms that count as magnetic here are all of the Ge and 2/5 of the Se."]}}